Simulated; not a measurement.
{"formula": "CuFe2Ti3(PO4)6", "space_group": "P1", "property": "effective masses", "method": {"name": "r²SCAN+U without spin–orbit coupling or phonons, as the bare bands' conductivity masses, averaged over each edge's carriers at 300 K", "program": "The DFT code and BoltzTraP2 26.3.1"}, "notes": ["A carrier's mass is the harmonic mean over directions.", "The distance to the next band is the least at one k-point, among the states within 0.1 eV of the edge.", "A density-of-states mass is that of one band with both spins which would hold as many carriers.", "The moments are held in their order, which a real crystal may have lost at 300 K. Another order, even of nearly the same energy, can halve or double a heavy mass.", "Values are capped at 50 mₑ. A heavier mass is only rough, and the interpolation's noise can make it far too light.", "These masses can depend strongly on the U, and with the same U two codes differed by a quarter in one of our tests. Real carriers in such a crystal may hop as small polarons, which are left out.", "Coordinates of k are in the reciprocal axes of the conventional cell.", "The remaining notes are on the crystal's structure and ground state.", "r²SCAN binds monovalent Cu in oxides too weakly against divalent Cu and the metal, by about 0.1 eV for each Cu atom in our test against measurement. So it makes Cu₂O unstable against CuO and Cu, though the real one is stable.", "r²SCAN+U can choose the wrong magnetic order, or give one to a crystal that really has none.", "With a U, an order of the d orbitals can distort a crystal far more than it really does."], "caution": "Some of these results are doubtful; see the notes after them.", "values": {"electron_mass_mₑ": 27, "electron_masses_by_direction_mₑ": {"at 11° from [011]": 14, "at 15° from [110]": 33, "at 14° from [101]": "over 50"}, "electron_density_of_states_mass_mₑ": 8.0, "effective_density_of_conduction_states_at_300_K_per_cm3": 5.6e+20, "conduction_bottom_at": "zone-boundary point k = (0, 0.5, −0.5)", "distance_to_the_next_conduction_band_of_its_spin_eV": 0.38, "distance_to_the_conduction_bottom_of_the_other_spin_eV": 0.4, "hole_mass_mₑ": "over 50", "hole_masses_by_direction_mₑ": {"at 12° from the normal to the bc plane": 32, "at 13° from [01−1]": "over 50", "at 14° from [1−1−1]": "over 50"}, "hole_density_of_states_mass_mₑ": 12, "effective_density_of_valence_states_at_300_K_per_cm3": 1.1e+21, "valence_top_at": "zone-boundary point k = (0.5, −0.5, 0)", "distance_to_the_next_valence_band_of_its_spin_eV": 0.83, "distance_to_the_valence_top_of_the_other_spin_eV": 0.28}, "structure": {"cell": {"a": 8.417, "b": 8.418, "c": 8.536, "alpha": 90.88, "beta": 119.35, "gamma": 118.56}, "sites": [["Cu", "1a", 0, 0, 0], ["Fe", "1a", 0.7081, 0.6371, 0.3486], ["Fe", "1a", 0.709, 0.1304, 0.8484], ["Ti", "1a", 0.4111, 0.7816, 0.199], ["Ti", "1a", 0.418, 0.2776, 0.7042], ["Ti", "1a", 0.9949, 0.4917, 0.492], ["P", "1a", 0.2, 0.8898, 0.8044], ["P", "1a", 0.2067, 0.3893, 0.8921], ["P", "1a", 0.4914, 0.6773, 0.5915], ["P", "1a", 0.4989, 0.188, 0.3925], ["P", "1a", 0.9022, 0.5938, 0.0911], ["P", "1a", 0.9127, 0.0896, 0.3047], ["O", "1a", 0.0171, 0.2363, 0.8944], ["O", "1a", 0.0359, 0.7284, 0.6094], ["O", "1a", 0.0733, 0.9471, 0.8372], ["O", "1a", 0.1174, 0.4688, 0.733], ["O", "1a", 0.1333, 0.6437, 0.1565], ["O", "1a", 0.1349, 0.134, 0.4716], ["O", "1a", 0.2525, 0.6128, 0.5021], ["O", "1a", 0.2969, 0.1725, 0.2435], ["O", "1a", 0.3184, 0.8244, 0.9658], ["O", "1a", 0.3281, 0.3214, 0.8537], ["O", "1a", 0.3855, 0.0497, 0.7927], ["O", "1a", 0.3864, 0.5526, 0.0853], ["O", "1a", 0.5121, 0.0194, 0.3402], ["O", "1a", 0.5117, 0.5147, 0.6583], ["O", "1a", 0.5278, 0.1889, 0.5871], ["O", "1a", 0.5345, 0.692, 0.4334], ["O", "1a", 0.6384, 0.8678, 0.745], ["O", "1a", 0.6965, 0.3839, 0.431], ["O", "1a", 0.7331, 0.8941, 0.2856], ["O", "1a", 0.7369, 0.3942, 0.9335], ["O", "1a", 0.8657, 0.7436, 0.0285], ["O", "1a", 0.8699, 0.5678, 0.2566], ["O", "1a", 0.8848, 0.2461, 0.355], ["O", "1a", 0.8903, 0.0873, 0.1164]], "relaxed_in": "r²SCAN+U (U = 2.5 eV on Fe and 1.4 eV on Ti)", "starting_structure": "a calculated one from the Materials Project"}, "ground_state": {"method": "r²SCAN+U", "program": "dft", "energy_above_hull_meV_per_atom": 33, "magnetic_order": "ferrimagnetic", "kind_of_order_is_decided_in_this_method": false}, "notes_on_the_results": {"notes": ["Electrons, whose edge lies at the zone-boundary point k = (0, 0.5, −0.5): 13.6 mₑ at 11° from [011], 33.4 at 15° from [110] and 110 at 14° from [101], with a harmonic mean of 26.6. Their density-of-states mass, that of one band with both spins which would hold as many carriers as all their valleys do, is 7.95 mₑ. At the edge's own wavevector, the next band of its spin lies 0.48 eV higher. Among the states within 0.1 eV of the edge, that vertical distance falls to about 0.38 eV. The other spin's edge lies about 0.40 eV higher.", "Holes, whose edge lies at the zone-boundary point k = (0.5, −0.5, 0): 32.3 mₑ at 12° from the normal to the bc plane, 110 at 13° from [01−1] and 210 at 14° from [1−1−1], with a harmonic mean of 67. Their density-of-states mass, that of one band with both spins which would hold as many carriers as all their valleys do, is 12.3 mₑ. At the edge's own wavevector, the next band of its spin lies 0.87 eV lower. Among the states within 0.1 eV of the edge, that vertical distance falls to about 0.83 eV. The other spin's edge lies about 0.28 eV lower.", "HSE06 puts the conduction bottom at Γ, so the electrons' masses may differ from these.", "HSE06 puts the valence top at Γ, so the holes' masses may differ from these.", "The gap of these bands, 1.08 eV, is well under HSE06's, 2.36, but HSE06 can overstate the gaps of such compounds, so either may be the nearer.", "The remaining notes are on the crystal's structure and ground state.", "The crystal's relaxation began in space group R3 with 36 atoms in the primitive cell, and didn't keep that symmetry.", "The magnetic order is undecided, since the lowest states are too close to rank with confidence.", "The crystal has moments on Cu, which has no U, and in our tests on such compounds the gap in r²SCAN+U was typically a third of HSE06's."], "on_the_method": {"known_error": "We have no test on magnets or on bands as narrow as its electrons' and holes', whose masses depend strongly on the functional and the U, and whose real carriers often hop as small polarons."}}, "run_times": {"this_property": ["r²SCAN+U single point with band energies, 4 runs (36 atoms, 120 k-points, spin-polarised): from 2.8 min (bands at 63 k-points) to 7.3 min (bands at 320 k-points) on 16 vCPUs (AMD EPYC), summing to 20 min.", "BoltzTraP2, band interpolation and Boltzmann transport (36 atoms, 5 bands, 144 irreducible k-points): 3 s on 4 vCPUs (AMD EPYC).", "Together these used 5.4 vCPU-hours."]}}